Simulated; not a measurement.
{"formula": "SrSO4", "space_group": "Pnma", "property": "the electronic and static permittivities, Born charges and optical vibrations at Γ", "method": {"name": "the dielectric response, starting from the crystal as relaxed in B3LYP", "program": "our DFT code", "run_in": "B3LYP", "as_run": ["Our DFT code calculated the response to a field and the vibrations at Γ by perturbation theory in B3LYP, for the relaxed crystal. The force constants come from a coarser k-mesh than usual, and are corrected by the change that r²SCAN shows between the two."], "by_quantity": ["birefringence: B3LYP, of the electrons alone, at long wavelengths; in size", "refractive index: B3LYP, of the electrons alone, at long wavelengths"], "in_general": "Perturbation theory gives the electronic permittivity and, except in most magnets, the Born charges. Where it can't take the ground state's functional, another stands in. Harmonic vibrations give the ions' part. Against measurements, r²SCAN's electronic permittivity was typically 5% off (HSE06's 2%), at worst 31% high or 66% low, and the top frequency 3%. Across 120 crystals, r²SCAN's static permittivity was typically 4% off below 20, and 21% above. Our DFT code gives the electrons' response and force constants. A repeat uses VASP. Our own scripts take slopes where runs give only forces or Berry phases, impose symmetry and sum rules, find the modes, and apply Gonze and Lee's formulas."}, "notes": ["Our DFT code calculated the response to a field and the vibrations at Γ by perturbation theory in B3LYP, for the relaxed crystal. The force constants come from a coarser k-mesh than usual, and are corrected by the change that r²SCAN shows between the two."], "caution": "Some of these results are doubtful; see the notes after them.", "values": {"electronic_permittivity": 2.56, "static_permittivity": null, "refractive_index": 1.6, "birefringence": 0.008, "lowest_optical_vibration_at_Γ_in_cm⁻¹": -41, "highest_vibration_at_Γ_without_the_longitudinal_shift_in_cm⁻¹": 1238, "highest_vibration_at_Γ_with_the_longitudinal_shift_in_cm⁻¹": 1256}, "structure": {"cell": {"a": 8.427, "b": 5.49, "c": 6.961}, "sites": [["Sr", "4c", 0.1846, 0.25, 0.1571], ["S", "4c", 0.0598, 0.25, 0.682], ["O", "4c", 0.1891, 0.25, 0.5389], ["O", "4c", 0.4031, 0.25, 0.9084], ["O", "8d", 0.0759, 0.0299, 0.8064]], "relaxed_in": "B3LYP", "starting_structure": "a measured one from the Crystallography Open Database"}, "notes_on_the_results": {"notes": ["Electronic permittivity ε∞, with the ions held: 2.58 along a, 2.55 along b and 2.55 along c, with a mean of 2.56. Well below the gap and above the vibrations, the mean gives a refractive index of 1.600, and the birefringence is 0.008.", "Born charges in e, as means over directions: Sr +2.61 (principal values +2.40, +2.51 and +2.91), S +3.49, O1 −1.49 (principal values −2.20, −1.16 and −1.11), O2 −1.49 (principal values −2.43, −1.04 and −1.00), O3 −1.56 (principal values −2.26, −1.25 and −1.17).", "The static permittivity is too unsure to count as a result. A vibration at Γ is imaginary, at 41i cm⁻¹, so in B3LYP the crystal would distort, unless zero-point motion or heat holds it. The ions' response holds only at a minimum. Moving the atoms along the vibration at 41i cm⁻¹ would lower the space group to P2_1/c. As calculated, the static permittivity would be 8.45 along a, 64.5 along b and 9.61 along c, with a mean of 27.5.", "Optical vibrations at Γ, without the longitudinal shift, run from 41i to 1238 cm⁻¹, and number 69. The lowest one's kinetic energy is 56% Sr and 44% O, and the highest one's 55% O and 45% S. With the field that a long polar wave brings, the highest frequency in any direction is 1256 cm⁻¹.", "By site, the lowest vibration's kinetic energy is 56% Sr, 19% O2 and 18% O3."], "on_the_method": {"caveats": ["The static permittivity is too unsure to count as a result. A vibration at Γ is imaginary, at 41i cm⁻¹, so in B3LYP the crystal would distort, unless zero-point motion or heat holds it."]}}, "run_times": {"this_calculation": ["Our DFT code, B3LYP DFPT Γ-point phonons with their ground state (24 atoms, 12 k-points): 19 min on 16 vCPUs (AMD EPYC).", "Our DFT code, r²SCAN DFPT Γ-point phonons with their ground state, 2 runs (24 atoms): 3.1 min (12 k-points) and 8.2 min (36 k-points) on 16 vCPUs (AMD EPYC).", "Our DFT code, B3LYP single point (24 atoms, 12 k-points): 53 s on 16 vCPUs (AMD EPYC).", "Our DFT code, B3LYP DFPT permittivity and Born charges with their ground state (24 atoms, 12 k-points): 4.5 min on 16 vCPUs (AMD EPYC).", "Together these used 9.6 vCPU-hours."]}}